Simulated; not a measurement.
{"formula": "Sc3Pd2Au2", "space_group": "C2/m", "property": "plasma frequency and Fermi velocity", "method": {"name": "r²SCAN", "program": "The DFT code and BoltzTraP2 26.3.1", "known_error": "In our tests on 28 metals, its plasma frequencies missed the measured ones by 13% in the median and were mostly too high, most of all in the magnets Fe and FeSn, at 1.7 and 2.6 times the measured."}, "notes": ["BoltzTraP2 interpolated the bands from 3302 irreducible k-points. The sums over the Fermi surface are at 300 K, without spin–orbit coupling. The plasma frequency is Drude's, unscreened. All electrons are taken to have one mean free path λ, which isn't calculated. Correlations that make electrons heavier are left out."], "values": {"plasma_frequency_eV": 3.28, "rms_fermi_velocity_1e5_m_per_s": 3.24, "resistivity_times_mean_free_path_1e-16_ohm_m2": 17.6, "lowest_plasma_frequency_eV": 2.94, "highest_plasma_frequency_eV": 3.65, "resistivity_times_mean_free_path_along_best_axis_1e-16_ohm_m2": 15.2, "resistivity_times_mean_free_path_along_worst_axis_1e-16_ohm_m2": 21.1}, "structure": {"cell": {"a": 9.024, "b": 4.275, "c": 6.694, "beta": 101.57}, "sites": [["Sc", "2a", 0, 0, 0], ["Sc", "4i", 0.3941, 0, 0.2996], ["Pd", "4i", 0.1316, 0, 0.4264], ["Au", "4i", 0.3081, 0, 0.864]], "relaxed_in": "r²SCAN", "starting_structure": "a calculated one from the Alexandria database"}, "ground_state": {"method": "r²SCAN", "program": "dft", "energy_above_hull_meV_per_atom": 93, "magnetic_order": "none"}, "notes_on_the_results": {"notes": ["The plasma frequency is 3.65 eV along b, 3.20 at 9° from the normal to the bc plane and 2.94 at 9° from c, with a root mean square of 3.28. On their own k-mesh, these sums have 0.71 states per eV and atom at the Fermi level.", "The resistivity times λ is 15.2 × 10⁻¹⁶ Ω m² along b, 17.3 at 9° from [101] and 21.1 at 20° from c, with a harmonic mean of 17.6."]}, "run_times": {"this_property": ["r²SCAN single point with band energies, 9 runs (7 atoms, 400 k-points): from 7 s (bands at 162 k-points) to 27 s (bands at 1,234 k-points) on 16 vCPUs, summing to 2.9 min.", "BoltzTraP2, band interpolation and Boltzmann transport, 3 runs (7 atoms, 4 bands): from 3 s (432 irreducible k-points) to 8 s (1,234 irreducible k-points) on 4 vCPUs (AMD EPYC), summing to 15 s.", "BoltzTraP2, band interpolation and Boltzmann transport (7 atoms, 4 bands, 3,302 irreducible k-points): 26 s on 32 vCPUs (Intel Xeon).", "Together these used 62 vCPU-minutes."]}}